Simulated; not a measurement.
{"formula": "CsCO2N6", "space_group": "P2_1/c", "property": "refractive index and optical absorption", "method": {"name": "r²SCAN by independent particles, moved to HSE06's gap, without excitons, local fields, phonons or spin–orbit coupling", "program": "dft", "known_error": "In our tests on 54 crystals with direct gaps over 1.2 eV, it missed the refractive index measured below the gap by 3% on average, while Abbe numbers were about a quarter too high, and absorption near the edge was often only half the measured."}, "notes": ["Local fields, which are strong in a molecule or a molecular ion, would lower the index most along its bonds, and can halve the birefringence, though they hardly changed a carbonate's.", "Coordinates of k are in the reciprocal axes of the conventional cell.", "The remaining notes are on the crystal's structure and ground state.", "The gap in r²SCAN is typically 20 to 30% too narrow, by our tests."], "values": {"refractive_index_at_long_wavelengths": 1.7, "electronic_permittivity": 2.89, "refractive_index_at_589_nm": 1.74, "refractive_index_at_589_nm_by_polarisation": {"along b": 1.6, "perpendicular to the bc plane": 1.73, "along c": 1.87}, "birefringence_at_long_wavelengths": 0.246, "birefringence_at_589_nm": 0.269, "abbe_number": 27, "onset_of_direct_absorption_at_1_per_μm_eV": 4.51, "onset_above_band_gap_eV": 0.01, "onset_of_direct_absorption_at_10_per_μm_eV": 4.54, "direct_absorption_at_589_nm_per_μm": 0, "efficiency_of_an_ideal_solar_cell_0.5_μm_thick_by_direct_absorption_percent": 0.0}, "structure": {"cell": {"a": 5.666, "b": 12.574, "c": 8.842, "beta": 92.12}, "sites": [["Cs", "4e", 0.2102, 0.1472, 0.0693], ["C", "4e", 0.4121, 0.5356, 0.0273], ["O", "4e", 0.3018, 0.607, 0.5653], ["O", "4e", 0.4869, 0.1666, 0.7416], ["N", "4e", 0.1071, 0.6411, 0.0308], ["N", "4e", 0.1776, 0.5706, 0.7892], ["N", "4e", 0.1979, 0.631, 0.1666], ["N", "4e", 0.2396, 0.5821, 0.9403], ["N", "4e", 0.3388, 0.6178, 0.7049], ["N", "4e", 0.3875, 0.5668, 0.169]], "relaxed_in": "r²SCAN", "starting_structure": "a measured one from the Crystallography Open Database"}, "ground_state": {"method": "r²SCAN", "program": "dft", "energy_above_hull_meV_per_atom": 679, "magnetic_order": "none"}, "notes_on_the_results": {"notes": ["Every transition is moved up by 1.04 eV, which makes the least direct gap 4.51 eV, as in HSE06. That is also its band gap, to within 0.02 eV.", "The transition across r²SCAN's least direct gap, at the zone-boundary point k = (0.5, 0.5, −0.5), is weak: its Kane energy 2|p|²/m is 0.41 eV, as a mean over polarisations. Several states lie at each end, and the Kane energy is summed over those at one end. The first transition at that point whose mean Kane energy is 1 eV or more lies 0.88 eV higher. But absorption is strong just above that gap, so the transition across the least direct gap doesn't describe the edge.", "Some polarisation reaches 1 per μm at 4.51 eV, and each has done so by 4.85 eV. But they don't all reach it at once until 5.02 eV.", "Up to 12 eV, the mean ε₂, smoothed, has 7 peaks, of which the lowest in energy and the most prominent are 1.2 at 4.6 eV, 5.7 at 5.6 eV, 3.4 at 6.9 eV and 1.2 at 9.5 eV.", "The onsets share the error of HSE06's gap. In our tests on crystals other than halides to which it gave 4 to 6 eV, HSE06 missed 14 measured band gaps by 0.4 eV on average, nearly always too narrow, and 28 edges of absorption by as much, either way."]}, "run_times": {"this_property": ["HSE06 single point with band energies (40 atoms, 12 k-points, bands at 7 k-points): 37 s on 32 vCPUs (AMD EPYC).", "r²SCAN single point with independent-particle optics, 2 runs (40 atoms, 36 k-points): 24 s (1 k-point for the optics, 65 empty bands) and 7.5 min (129 empty bands) on 16 vCPUs (AMD EPYC).", "Together these used 2.4 vCPU-hours."]}}